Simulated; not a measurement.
{"material": "amorphous Sc₀.₆Si₀.₄O₁.₀₃N₀.₄₄ on SiGe₃", "family": "amorphous insulators on silicon, germanium and other cubic channels", "design": {"channel": "SiGe3", "host": "Sc", "guest": "Si", "share": 0.4, "nitrogen": 0.3}, "what": "one periodic stack of amorphous Sc₀.₆Si₀.₄O₁.₀₃N₀.₄₄ and SiGe₃(001), with two interfaces", "formula": "Sc33Ge64N29O66Si46", "method": "A stack is periodic, with two abrupt interfaces on SiGe₃(001), and has no native oxide, interlayer, hydrogen or fixed charge. The insulator has just enough extra anions to take the electrons of the faces' cut bonds. The channel is an unstrained, ordered cell of eight atoms, and not a random alloy. The insulator was melted and quenched between the faces by the learned potential PET-MAD, with every mass set to 25 u, under restraints that keep the channel whole, its back bonds free of anions, the anions apart and the film unpolarised. Then r²SCAN relaxed it for up to about eight steps at one k-point, with the channel's inner planes held, and lined up the two sides by the potentials at their atoms. The insulator's edges are medians over 6 cells of the glass alone, which PET-MAD quenched and r²SCAN relaxed. They are from PBE0 with 1/ε∞ of exact exchange, in one snapshot of PET-MAD's zero-point and 300 K vibrations. The channel's edges are HSE06's at r²SCAN's lattice, with the valence edge raised as spin–orbit coupling raises r²SCAN's. The code is our DFT code, but for the channel's lattice and spin–orbit shift and the glass's ε∞, which are VASP's.", "check_against_measurements": {"summary": "This method failed its check, against internal photoemission from one group on 12 channels and photoemission from seven groups on silicon. Between channels, a change in the insulator's conduction edge over the channel's valence edge was 0.68 eV off (root mean square), where 0.5 was allowed and predicting no change gives 0.70. A change of insulator was 0.69 eV off for electrons, against 0.64, and 0.87 for holes, against 0.92. Without silica, both were about twice as far off as predicting no change. Against internal photoemission, the conduction edges of insulators other than silica lay 0.5 eV too low on silicon, on average, and 0.5 eV too high on germanium. Barriers for holes were 0.7 eV too high on average, and Al₂O₃'s and HfO₂'s on silicon 0.9 to 2.3 eV too high. Nine of the alloy channels weren't compared, SiGe among them. The channel's gap, which the barrier for electrons subtracts, is unchecked, as are the density, the permittivity and the bonds.", "properties": {}}, "caveats": ["The potential feels no long-range field, and it sets where the ions near the interface end up, and so the interface's dipole. Melting eight pairs again in r²SCAN moved their mean barriers by up to 0.7 eV, and the standard errors leave that out.", "A stack has a gap if r²SCAN gives it over 0.3 eV at its one k-point. The others are averaged in, and the mean is unsound if they are the majority.", "By our own rule, a cell is partly crystallised if its cations' strongest Bragg peak is over half a perfect crystal's. Glassy ones have 0.15 to 0.4 of it, and some lie between.", "The hybrid's gaps of these glasses can miss those of real films by about 2 eV either way. Silica's is 9.9 eV against a measured 8.9 (Afanas'ev and Stesmans, 2000)."], "this_stack": {"electron_barrier_ev": 2.83, "hole_barrier_ev": 1.636, "r2scan_gap_at_one_k_point_ev": 0.606}, "mean_of_all_stacks": {"electron_barrier_ev": 2.571, "hole_barrier_ev": 1.9, "percent_with_a_gap": 70.0}, "partly_crystallised": false, "strongest_bragg_peak_of_the_cations": 0.147, "mean_atom_of_the_channel_faces": {"bonds_to_insulator_anions": 1.938, "bonds_to_insulator_cations": 0.062, "bonds_along_the_face": 0.0, "share_with_under_four_bonds": 0.062}, "largest_force_left_ev_angstrom": 0.585, "quench_ps": 14.4, "structure_from_learned_potential": {"lattice_angstrom": [[11.229, 0.0, 0.0], [0.0, 11.229, 0.0], [0.0, 0.0, 31.593]], "sites_fractional": [["Ge", 0.9935, 0.9875, 0.4367], ["Ge", 0.2762, 0.2648, 0.4319], ["Ge", 0.999, 0.4833, 0.4404], ["Ge", 0.1964, 0.7165, 0.4561], ["Ge", 0.5473, 0.0323, 0.4475], ["Ge", 0.7883, 0.28, 0.4386], ["Ge", 0.5024, 0.4425, 0.4559], ["Ge", 0.7874, 0.7768, 0.4436], ["Ge", 0.3867, 0.1092, 0.3992], ["Ge", 0.3762, 0.6138, 0.4144], ["Ge", 0.8733, 0.1222, 0.3959], ["Ge", 0.8733, 0.6195, 0.3987], ["Si", 0.131, 0.3778, 0.3942], ["Si", 0.1274, 0.8604, 0.3994], ["Si", 0.6286, 0.3732, 0.3983], ["Si", 0.6378, 0.8817, 0.4018], ["Si", 0.2488, 0.9913, 0.357], ["Si", 0.2596, 0.5068, 0.3578], ["Si", 0.7478, 0.9987, 0.3543], ["Si", 0.7459, 0.4997, 0.3554], ["Ge", 0.0028, 0.2502, 0.3542], ["Ge", 0.9996, 0.746, 0.3548], ["Ge", 0.5031, 0.2489, 0.3551], ["Ge", 0.4982, 0.7487, 0.3626], ["Ge", 0.1264, 0.1236, 0.311], ["Ge", 0.3736, 0.3764, 0.311], ["Ge", 0.1264, 0.6236, 0.311], ["Ge", 0.3736, 0.8764, 0.311], ["Ge", 0.6264, 0.1236, 0.311], ["Ge", 0.8736, 0.3764, 0.311], ["Ge", 0.6264, 0.6236, 0.311], ["Ge", 0.8736, 0.8764, 0.311], ["Ge", 0.0014, 0.9986, 0.2656], ["Ge", 0.2486, 0.2514, 0.2656], ["Ge", 0.0014, 0.4986, 0.2656], ["Ge", 0.2486, 0.7514, 0.2656], ["Ge", 0.5014, 0.9986, 0.2656], ["Ge", 0.7486, 0.2514, 0.2656], ["Ge", 0.5014, 0.4986, 0.2656], ["Ge", 0.7486, 0.7514, 0.2656], ["Ge", 0.3736, 0.1236, 0.2212], ["Ge", 0.3736, 0.6236, 0.2212], ["Ge", 0.8736, 0.1236, 0.2212], ["Ge", 0.8736, 0.6236, 0.2212], ["Si", 0.1264, 0.3764, 0.2211], ["Si", 0.1264, 0.8764, 0.2211], ["Si", 0.6264, 0.3764, 0.2211], ["Si", 0.6264, 0.8764, 0.2211], ["Si", 0.2486, 0.9986, 0.1777], ["Si", 0.2486, 0.4986, 0.1777], ["Si", 0.7486, 0.9986, 0.1777], ["Si", 0.7486, 0.4986, 0.1777], ["Ge", 0.0014, 0.2514, 0.1777], ["Ge", 0.0014, 0.7514, 0.1777], ["Ge", 0.5014, 0.2514, 0.1777], ["Ge", 0.5014, 0.7514, 0.1777], ["Ge", 0.1264, 0.1236, 0.1333], ["Ge", 0.3736, 0.3764, 0.1333], ["Ge", 0.1264, 0.6236, 0.1333], ["Ge", 0.3736, 0.8764, 0.1333], ["Ge", 0.6264, 0.1236, 0.1333], ["Ge", 0.8736, 0.3764, 0.1333], ["Ge", 0.6264, 0.6236, 0.1333], ["Ge", 0.8736, 0.8764, 0.1333], ["Ge", 0.0009, 0.9999, 0.0838], ["Ge", 0.2418, 0.2634, 0.0865], ["Ge", 0.9956, 0.5072, 0.0868], ["Ge", 0.2481, 0.7543, 0.0817], ["Ge", 0.4828, 0.0129, 0.0888], ["Ge", 0.7466, 0.2586, 0.0863], ["Ge", 0.4986, 0.4996, 0.0851], ["Ge", 0.7423, 0.7611, 0.0906], ["Ge", 0.3647, 0.1431, 0.0401], ["Ge", 0.3746, 0.6197, 0.0359], ["Ge", 0.8674, 0.1309, 0.0409], ["Ge", 0.87, 0.6429, 0.0457], ["Si", 0.1236, 0.3944, 0.0406], ["Si", 0.1347, 0.8926, 0.0329], ["Si", 0.6296, 0.3853, 0.0392], ["Si", 0.6123, 0.8874, 0.0512], ["Si", 0.2379, 0.0494, 0.9884], ["Si", 0.253, 0.489, 0.9897], ["Si", 0.7054, 0.0249, 0.008], ["Si", 0.7366, 0.5373, 0.0014], ["Ge", 0.0158, 0.2473, 0.9987], ["Ge", 0.9831, 0.7744, 0.9976], ["Ge", 0.5165, 0.2449, 0.9932], ["Ge", 0.5286, 0.7485, 0.9997], ["N", 0.39, 0.9948, 0.8644], ["O", 0.6545, 0.5888, 0.7299], ["Sc", 0.2133, 0.2722, 0.7564], ["Sc", 0.6036, 0.6893, 0.5943], ["Sc", 0.9646, 0.3016, 0.6862], ["O", 0.8361, 0.1761, 0.5309], ["N", 0.7198, 0.8378, 0.894], ["Sc", 0.6559, 0.2224, 0.529], ["O", 0.3306, 0.361, 0.7207], ["Sc", 0.001, 0.6733, 0.7129], ["Si", 0.7292, 0.4722, 0.8552], ["O", 0.7053, 0.8945, 0.8038], ["Si", 0.4849, 0.964, 0.5427], ["O", 0.2255, 0.8138, 0.5009], ["Sc", 0.7662, 0.0027, 0.8559], ["N", 0.8662, 0.4538, 0.8822], ["N", 0.9254, 0.7857, 0.945], ["O", 0.6284, 0.353, 0.6963], ["O", 0.2835, 0.1309, 0.7075], ["Sc", 0.4588, 0.2676, 0.6971], ["O", 0.5055, 0.5643, 0.5566], ["Sc", 0.5069, 0.9866, 0.922], ["Sc", 0.1735, 0.3305, 0.5994], ["Si", 0.2986, 0.6961, 0.7194], ["N", 0.3352, 0.0322, 0.9477], ["O", 0.3335, 0.6838, 0.8851], ["Sc", 0.8908, 0.1026, 0.7762], ["N", 0.2661, 0.1419, 0.8083], ["Si", 0.86, 0.7552, 0.6309], ["O", 0.908, 0.7771, 0.5835], ["N", 0.1704, 0.6414, 0.6972], ["N", 0.7743, 0.5407, 0.8089], ["N", 0.8374, 0.9743, 0.7351], ["Si", 0.1985, 0.2504, 0.8424], ["O", 0.0627, 0.0775, 0.7556], ["O", 0.9762, 0.2709, 0.581], ["O", 0.2484, 0.164, 0.5114], ["Si", 0.6299, 0.4855, 0.5434], ["O", 0.8115, 0.7344, 0.7614], ["N", 0.1401, 0.0042, 0.8918], ["O", 0.572, 0.8553, 0.5612], ["Sc", 0.0216, 0.1376, 0.9054], ["O", 0.7485, 0.9281, 0.9741], ["Sc", 0.9134, 0.4582, 0.6052], ["O", 0.8314, 0.372, 0.6501], ["O", 0.2387, 0.1699, 0.6241], ["N", 0.9196, 0.3497, 0.4653], ["Sc", 0.9897, 0.9657, 0.7034], ["O", 0.1934, 0.9605, 0.6673], ["O", 0.6307, 0.8439, 0.7242], ["Sc", 0.453, 0.4283, 0.6044], ["O", 0.8191, 0.0698, 0.606], ["O", 0.7442, 0.2886, 0.9339], ["Si", 0.8556, 0.3848, 0.9305], ["N", 0.2774, 0.7485, 0.7704], ["O", 0.647, 0.3154, 0.774], ["Si", 0.6281, 0.2542, 0.9051], ["Si", 0.278, 0.0597, 0.8975], ["Sc", 0.0151, 0.867, 0.8764], ["N", 0.2764, 0.2238, 0.8913], ["O", 0.0006, 0.5385, 0.5523], ["N", 0.055, 0.2019, 0.8467], ["O", 0.6277, 0.1101, 0.8942], ["O", 0.2095, 0.3649, 0.8118], ["Sc", 0.8214, 0.6367, 0.9151], ["Si", 0.3555, 0.3278, 0.9202], ["O", 0.0483, 0.1383, 0.6725], ["O", 0.4094, 0.7328, 0.6086], ["Sc", 0.3563, 0.8837, 0.6357], ["O", 0.8275, 0.233, 0.7278], ["N", 0.4992, 0.2842, 0.9348], ["Sc", 0.5183, 0.9752, 0.712], ["O", 0.8999, 0.8797, 0.4622], ["Si", 0.1298, 0.764, 0.7841], ["Si", 0.7752, 0.5891, 0.759], ["Sc", 0.1837, 0.0009, 0.5274], ["N", 0.3418, 0.9496, 0.5643], ["Sc", 0.4226, 0.1383, 0.6017], ["Sc", 0.5231, 0.6921, 0.8973], ["Si", 0.1902, 0.1065, 0.6672], ["O", 0.7484, 0.1476, 0.816], ["O", 0.6151, 0.3605, 0.5714], ["N", 0.8897, 0.0079, 0.9073], ["Sc", 0.3455, 0.7305, 0.5508], ["N", 0.6214, 0.4273, 0.4936], ["N", 0.6642, 0.5876, 0.8824], ["Si", 0.6356, 0.2388, 0.8169], ["O", 0.3032, 0.3638, 0.9687], ["Sc", 0.2594, 0.9354, 0.7352], ["Sc", 0.5367, 0.6861, 0.697], ["Si", 0.911, 0.1355, 0.5748], ["Si", 0.291, 0.3024, 0.5177], ["O", 0.0665, 0.0746, 0.4753], ["Sc", 0.2122, 0.467, 0.6856], ["O", 0.9718, 0.2984, 0.9452], ["O", 0.0933, 0.361, 0.7221], ["N", 0.3664, 0.3457, 0.4718], ["O", 0.5905, 0.144, 0.7214], ["O", 0.7548, 0.7079, 0.4907], ["Si", 0.2499, 0.5702, 0.8983], ["O", 0.6431, 0.6404, 0.982], ["N", 0.56, 0.0891, 0.5599], ["O", 0.938, 0.8128, 0.6698], ["N", 0.6444, 0.3368, 0.8584], ["O", 0.6368, 0.1532, 0.4676], ["O", 0.6029, 0.1048, 0.9837], ["O", 0.033, 0.0677, 0.5572], ["N", 0.4988, 0.0016, 0.645], ["Si", 0.8185, 0.8944, 0.9306], ["O", 0.0825, 0.8418, 0.7405], ["O", 0.4775, 0.9562, 0.4904], ["Sc", 0.6584, 0.9767, 0.6075], ["O", 0.7191, 0.8046, 0.6298], ["O", 0.1289, 0.5635, 0.8723], ["Si", 0.7493, 0.869, 0.7549], ["N", 0.3792, 0.8271, 0.6997], ["O", 0.291, 0.4413, 0.628], ["O", 0.5112, 0.1653, 0.8157], ["N", 0.7406, 0.568, 0.5658], ["O", 0.8698, 0.5336, 0.7246], ["O", 0.3986, 0.5935, 0.7122], ["O", 0.0648, 0.4115, 0.6408], ["O", 0.4098, 0.9818, 0.7738], ["O", 0.3625, 0.3071, 0.5625], ["Si", 0.1254, 0.5256, 0.5257], ["O", 0.9302, 0.9802, 0.8256], ["Si", 0.6851, 0.2564, 0.7288], ["Sc", 0.3443, 0.8049, 0.8326], ["O", 0.2146, 0.5749, 0.9503], ["Sc", 0.7145, 0.7342, 0.8369], ["O", 0.5206, 0.7594, 0.8412], ["N", 0.8339, 0.4996, 0.9639], ["O", 0.1192, 0.1359, 0.9756], ["O", 0.2353, 0.5992, 0.5458], ["O", 0.8647, 0.6115, 0.6433], ["Sc", 0.9825, 0.5579, 0.837], ["Sc", 0.1085, 0.0372, 0.8191], ["N", 0.0938, 0.5871, 0.4753], ["N", 0.1467, 0.8457, 0.8281], ["N", 0.1559, 0.3733, 0.5264], ["O", 0.0422, 0.6478, 0.7815], ["Sc", 0.8669, 0.6661, 0.5374], ["O", 0.5857, 0.5802, 0.646], ["O", 0.5026, 0.8142, 0.9485], ["Si", 0.3991, 0.0736, 0.8158], ["Sc", 0.0169, 0.2343, 0.5096], ["Sc", 0.7298, 0.4977, 0.676], ["O", 0.9073, 0.7041, 0.8609], ["O", 0.4715, 0.275, 0.6367], ["O", 0.3429, 0.4555, 0.8954]]}, "structure_after_r2scan": {"lattice_angstrom": [[11.229, 0.0, 0.0], [0.0, 11.229, 0.0], [0.0, 0.0, 31.593]], "sites_fractional": [["Ge", 0.987, 0.9904, 0.4374], ["Ge", 0.2839, 0.2486, 0.4377], ["Ge", 0.0062, 0.4877, 0.4414], ["Ge", 0.1918, 0.7181, 0.4582], ["Ge", 0.5387, 0.0169, 0.4473], ["Ge", 0.7686, 0.3317, 0.448], ["Ge", 0.5101, 0.4442, 0.4522], ["Ge", 0.7895, 0.7719, 0.4458], ["Ge", 0.3894, 0.1036, 0.3981], ["Ge", 0.3788, 0.6181, 0.4169], ["Ge", 0.8589, 0.1365, 0.4042], ["Ge", 0.8774, 0.6198, 0.3991], ["Si", 0.1365, 0.3701, 0.3982], ["Si", 0.1238, 0.8627, 0.4005], ["Si", 0.6265, 0.3786, 0.3927], ["Si", 0.6419, 0.8775, 0.4025], ["Si", 0.2479, 0.9899, 0.3566], ["Si", 0.2594, 0.5029, 0.3593], ["Si", 0.7514, 0.0037, 0.3564], ["Si", 0.7502, 0.5043, 0.3536], ["Ge", 0.9992, 0.2484, 0.3573], ["Ge", 0.0004, 0.7477, 0.3543], ["Ge", 0.5014, 0.2456, 0.3538], ["Ge", 0.4998, 0.7493, 0.3624], ["Ge", 0.1264, 0.1236, 0.311], ["Ge", 0.3736, 0.3764, 0.311], ["Ge", 0.1264, 0.6236, 0.311], ["Ge", 0.3736, 0.8764, 0.311], ["Ge", 0.6264, 0.1236, 0.311], ["Ge", 0.8736, 0.3764, 0.311], ["Ge", 0.6264, 0.6236, 0.311], ["Ge", 0.8736, 0.8764, 0.311], ["Ge", 0.0014, 0.9986, 0.2656], ["Ge", 0.2486, 0.2514, 0.2656], ["Ge", 0.0014, 0.4986, 0.2656], ["Ge", 0.2486, 0.7514, 0.2656], ["Ge", 0.5014, 0.9986, 0.2656], ["Ge", 0.7486, 0.2514, 0.2656], ["Ge", 0.5014, 0.4986, 0.2656], ["Ge", 0.7486, 0.7514, 0.2656], ["Ge", 0.3736, 0.1236, 0.2212], ["Ge", 0.3736, 0.6236, 0.2212], ["Ge", 0.8736, 0.1236, 0.2212], ["Ge", 0.8736, 0.6236, 0.2212], ["Si", 0.1264, 0.3764, 0.2211], ["Si", 0.1264, 0.8764, 0.2211], ["Si", 0.6264, 0.3764, 0.2211], ["Si", 0.6264, 0.8764, 0.2211], ["Si", 0.2486, 0.9986, 0.1777], ["Si", 0.2486, 0.4986, 0.1777], ["Si", 0.7486, 0.9986, 0.1777], ["Si", 0.7486, 0.4986, 0.1777], ["Ge", 0.0014, 0.2514, 0.1777], ["Ge", 0.0014, 0.7514, 0.1777], ["Ge", 0.5014, 0.2514, 0.1777], ["Ge", 0.5014, 0.7514, 0.1777], ["Ge", 0.1264, 0.1236, 0.1333], ["Ge", 0.3736, 0.3764, 0.1333], ["Ge", 0.1264, 0.6236, 0.1333], ["Ge", 0.3736, 0.8764, 0.1333], ["Ge", 0.6264, 0.1236, 0.1333], ["Ge", 0.8736, 0.3764, 0.1333], ["Ge", 0.6264, 0.6236, 0.1333], ["Ge", 0.8736, 0.8764, 0.1333], ["Ge", 0.0009, 0.9972, 0.0844], ["Ge", 0.2438, 0.2608, 0.0867], ["Ge", 0.9974, 0.5038, 0.0874], ["Ge", 0.2495, 0.7498, 0.0825], ["Ge", 0.485, 0.0095, 0.0891], ["Ge", 0.7486, 0.2547, 0.0866], ["Ge", 0.5001, 0.4967, 0.0856], ["Ge", 0.7455, 0.7576, 0.0911], ["Ge", 0.3645, 0.1364, 0.0405], ["Ge", 0.3749, 0.6135, 0.036], ["Ge", 0.8661, 0.1238, 0.0406], ["Ge", 0.867, 0.6329, 0.0462], ["Si", 0.1216, 0.3879, 0.0403], ["Si", 0.1337, 0.8855, 0.0342], ["Si", 0.6287, 0.378, 0.0399], ["Si", 0.6131, 0.8799, 0.052], ["Si", 0.2356, 0.0404, 0.9907], ["Si", 0.2562, 0.4769, 0.9902], ["Si", 0.7071, 0.0131, 0.0079], ["Si", 0.7359, 0.5273, 0.0019], ["Ge", 0.0148, 0.2381, 0.9992], ["Ge", 0.9809, 0.7633, 0.9979], ["Ge", 0.5168, 0.2343, 0.994], ["Ge", 0.5305, 0.7401, 0.0006], ["N", 0.3897, 0.9825, 0.8677], ["O", 0.6573, 0.5677, 0.727], ["Sc", 0.236, 0.2665, 0.7578], ["Sc", 0.6255, 0.6576, 0.5867], ["Sc", 0.9747, 0.2933, 0.6893], ["O", 0.8598, 0.148, 0.5275], ["N", 0.7165, 0.816, 0.8952], ["Sc", 0.6767, 0.1664, 0.5303], ["O", 0.3511, 0.3416, 0.7177], ["Sc", 0.0049, 0.6522, 0.713], ["Si", 0.7274, 0.4543, 0.855], ["O", 0.7094, 0.8736, 0.8024], ["Si", 0.487, 0.9372, 0.5419], ["O", 0.2126, 0.818, 0.5029], ["Sc", 0.7632, 0.9839, 0.8559], ["N", 0.8638, 0.4365, 0.8824], ["N", 0.925, 0.7709, 0.9455], ["O", 0.6371, 0.3283, 0.6946], ["O", 0.2891, 0.1112, 0.7111], ["Sc", 0.4693, 0.2387, 0.6923], ["O", 0.5359, 0.5223, 0.5534], ["Sc", 0.5029, 0.9797, 0.9246], ["Sc", 0.1795, 0.3119, 0.5992], ["Si", 0.2999, 0.6811, 0.7198], ["N", 0.3306, 0.0214, 0.9499], ["O", 0.3409, 0.6692, 0.8853], ["Sc", 0.8915, 0.0781, 0.7754], ["N", 0.2667, 0.1273, 0.8096], ["Si", 0.8673, 0.7357, 0.6286], ["O", 0.9187, 0.7524, 0.5814], ["N", 0.1736, 0.6221, 0.6975], ["N", 0.7715, 0.5222, 0.8083], ["N", 0.8388, 0.952, 0.7333], ["Si", 0.1978, 0.2361, 0.8432], ["O", 0.0673, 0.0416, 0.7556], ["O", 0.988, 0.257, 0.5775], ["O", 0.2558, 0.1745, 0.4933], ["Si", 0.6605, 0.4486, 0.5388], ["O", 0.8112, 0.711, 0.7605], ["N", 0.1365, 0.9888, 0.8924], ["O", 0.5368, 0.8022, 0.5539], ["Sc", 0.0173, 0.1233, 0.9052], ["O", 0.7498, 0.9136, 0.9748], ["Sc", 0.9226, 0.4425, 0.6042], ["O", 0.8433, 0.3556, 0.6498], ["O", 0.2499, 0.155, 0.6283], ["N", 0.92, 0.368, 0.4703], ["Sc", 0.995, 0.9441, 0.7024], ["O", 0.188, 0.9473, 0.6713], ["O", 0.6316, 0.8224, 0.7229], ["Sc", 0.4622, 0.4024, 0.5993], ["O", 0.8291, 0.0617, 0.6044], ["O", 0.7405, 0.274, 0.9348], ["Si", 0.8516, 0.37, 0.9309], ["N", 0.2778, 0.7259, 0.7713], ["O", 0.6487, 0.2974, 0.7737], ["Si", 0.6265, 0.2378, 0.9051], ["Si", 0.2743, 0.0449, 0.8994], ["Sc", 0.0138, 0.8503, 0.8754], ["N", 0.2715, 0.2086, 0.8931], ["O", 0.03, 0.531, 0.5586], ["N", 0.0538, 0.1883, 0.8465], ["O", 0.6276, 0.0936, 0.8951], ["O", 0.2166, 0.3524, 0.814], ["Sc", 0.82, 0.6219, 0.915], ["Si", 0.3535, 0.3119, 0.9209], ["O", 0.0534, 0.1299, 0.6752], ["O", 0.3752, 0.7216, 0.6119], ["Sc", 0.3461, 0.8708, 0.6405], ["O", 0.8329, 0.2137, 0.7291], ["N", 0.4972, 0.2663, 0.9353], ["Sc", 0.513, 0.9532, 0.7157], ["O", 0.8999, 0.8775, 0.463], ["Si", 0.1301, 0.7415, 0.7848], ["Si", 0.7757, 0.5652, 0.7577], ["Sc", 0.1864, 0.9922, 0.524], ["N", 0.3445, 0.9513, 0.5646], ["Sc", 0.4273, 0.1112, 0.6008], ["Sc", 0.5332, 0.6887, 0.8967], ["Si", 0.1939, 0.0942, 0.6709], ["O", 0.748, 0.1272, 0.8153], ["O", 0.6379, 0.3186, 0.5617], ["N", 0.8855, 0.9915, 0.9069], ["Sc", 0.345, 0.7412, 0.5529], ["N", 0.6542, 0.4184, 0.4844], ["N", 0.6644, 0.5717, 0.8819], ["Si", 0.6361, 0.2201, 0.8165], ["O", 0.306, 0.3505, 0.9702], ["Sc", 0.2498, 0.9231, 0.7401], ["Sc", 0.5387, 0.667, 0.6943], ["Si", 0.9299, 0.1175, 0.5734], ["Si", 0.3043, 0.3022, 0.515], ["O", 0.0635, 0.0711, 0.4777], ["Sc", 0.2292, 0.452, 0.6837], ["O", 0.9682, 0.2838, 0.9457], ["O", 0.1131, 0.3471, 0.7228], ["N", 0.3846, 0.3469, 0.4711], ["O", 0.595, 0.1226, 0.7229], ["O", 0.767, 0.7019, 0.494], ["Si", 0.2551, 0.558, 0.8986], ["O", 0.6429, 0.6305, 0.9825], ["N", 0.5795, 0.0421, 0.5634], ["O", 0.9419, 0.7931, 0.6679], ["N", 0.6444, 0.3176, 0.8583], ["O", 0.6195, 0.1322, 0.4721], ["O", 0.6018, 0.0923, 0.9849], ["O", 0.0537, 0.0454, 0.5624], ["N", 0.5007, 0.9888, 0.6486], ["Si", 0.8161, 0.8775, 0.9305], ["O", 0.0803, 0.8139, 0.7404], ["O", 0.4668, 0.9414, 0.4902], ["Sc", 0.6692, 0.9677, 0.616], ["O", 0.7262, 0.7877, 0.624], ["O", 0.1315, 0.5529, 0.8739], ["Si", 0.7512, 0.8468, 0.7534], ["N", 0.3779, 0.814, 0.7026], ["O", 0.3038, 0.4208, 0.6242], ["O", 0.5119, 0.1456, 0.8159], ["N", 0.77, 0.5309, 0.5624], ["O", 0.8723, 0.5078, 0.7244], ["O", 0.3988, 0.5778, 0.7097], ["O", 0.0765, 0.3911, 0.6418], ["O", 0.4048, 0.9556, 0.7795], ["O", 0.3692, 0.2745, 0.5596], ["Si", 0.1435, 0.5203, 0.5266], ["O", 0.9301, 0.9629, 0.8265], ["Si", 0.6898, 0.2356, 0.7293], ["Sc", 0.3512, 0.7892, 0.8304], ["O", 0.2204, 0.5635, 0.9509], ["Sc", 0.7192, 0.7112, 0.8342], ["O", 0.5253, 0.744, 0.8389], ["N", 0.8309, 0.4846, 0.9645], ["O", 0.1176, 0.1258, 0.9774], ["O", 0.2639, 0.5905, 0.5376], ["O", 0.8645, 0.5933, 0.6423], ["Sc", 0.986, 0.539, 0.8386], ["Sc", 0.1078, 0.022, 0.8204], ["N", 0.0856, 0.5931, 0.4801], ["N", 0.1479, 0.8312, 0.8271], ["N", 0.1697, 0.368, 0.526], ["O", 0.0435, 0.6247, 0.7832], ["Sc", 0.8939, 0.6441, 0.5336], ["O", 0.5927, 0.5659, 0.6414], ["O", 0.5015, 0.807, 0.9503], ["Si", 0.3977, 0.0566, 0.8187], ["Sc", 0.0162, 0.2397, 0.5061], ["Sc", 0.734, 0.4767, 0.6742], ["O", 0.9079, 0.6861, 0.8611], ["O", 0.4881, 0.254, 0.6316], ["O", 0.3422, 0.4392, 0.8962]]}, "definitions": "The barrier for holes is the channel's valence edge less the insulator's, and that for electrons is the insulator's conduction edge less the channel's. By our own rule, the glass's valence edge passes over one filled level for every 20 anions, which in oxides usually puts it 0.2 to 0.7 eV under the highest, and with nitrogen can put it further. Its conduction edge passes over up to as many empty levels that are spread over fewer than ten atoms.", "run_times": ["r²SCAN and HSE06 on the channel's crystal in our DFT code (8 atoms): 227 s on 16 vCPUs (AMD EPYC).", "melt, quench and vibrations of the glass with PET-MAD, 6 runs (112 atoms): 1,580 to 2,376 s each on 4 vCPUs (AMD EPYC, Intel Xeon).", "r²SCAN relaxation of the glass in our DFT code, 6 runs (112 atoms): 109 to 357 s each on 16 vCPUs (AMD EPYC, Intel Xeon).", "levels of the glass in our DFT code, once with HSE06 and twice with dielectric-dependent PBE0, 6 runs (112 atoms): 243 to 431 s each on 16 vCPUs (AMD EPYC, Intel Xeon).", "melt and quench of the insulator on the channel with PET-MAD, 10 runs (238 atoms): 592 to 5,732 s each on 16 vCPUs (AMD EPYC, Intel Xeon).", "r²SCAN relaxation of the stack in our DFT code, 10 runs (238 atoms): 177 to 465 s each on 16 vCPUs (AMD EPYC, Intel Xeon)."]}